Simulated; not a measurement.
{"formula": "Cs3CdPu2S6", "space_group": "C2/m", "property": "Bader charges", "method": {"name": "r²SCAN+rVV10, with Bader's analysis of the density", "program": "our DFT code", "known_error": "In our tests on over 100 crystals, our DFT code's and VASP's mean charges of an element differed by 0.01 e in the median, and by about 0.3 e at most, in perchlorates, where our DFT code's match a calculation with all the electrons."}, "notes": ["A Bader charge is not an oxidation state: in a salt it's usually smaller, and in an alloy it also counts how the atoms share the space.", "Our own script averages the atoms' charges, and gives any maximum of the density on a bond between two like atoms of a non-metal or metalloid to those atoms.", "Electrons between the atoms, as in an electride, count as an atom's unless the density has a maximum there.", "The values leave out spin–orbit coupling.", "The remaining notes are on the crystal's structure and ground state.", "A partly filled 5f shell has several states in r²SCAN, and a calculation can end in one that is up to 0.1 eV per atom above the lowest, with another gap and another ranking of the magnetic orders.", "r²SCAN+rVV10 can give a metal moments that are too large, or that the real one lacks, and can choose the wrong order."], "caution": "The crystal's structure or ground state is in some doubt; see the notes after the results.", "values": {"mean_charges_e": {"Cs": 0.78, "Cd": 1.02, "Pu": 1.93, "S": -1.21}, "mean_basin_volumes_Å3": {"Cs": 35.2, "Cd": 18.1, "Pu": 19.8, "S": 30.5}}, "structure": {"cell": {"a": 7.086, "b": 12.23, "c": 8.32, "beta": 106.11}, "sites": [["Cs", "2a", 0, 0, 0], ["Cs", "4g", 0, 0.3383, 0], ["Cd", "2d", 0, 0.5, 0.5], ["Pu", "4h", 0, 0.1671, 0.5], ["S", "4i", 0.2233, 0, 0.6795], ["S", "8j", 0.2312, 0.3303, 0.6846]], "relaxed_in": "r²SCAN+rVV10", "starting_structure": "a calculated one from the Alexandria database"}, "ground_state": {"method": "r²SCAN+rVV10", "program": "our DFT code", "energy_above_hull_meV_per_atom": 20, "magnetic_order": "ferromagnetic", "kind_of_order_is_decided_in_this_method": false}, "notes_on_the_results": {"notes": ["The remaining notes are on the crystal's structure and ground state.", "The ground state's moments on plutonium are the spins alone, without the orbital moments that spin–orbit coupling brings. The real moments on plutonium, and their order, may be quite different, or they may vanish.", "The magnetic order is undecided, since an order that lay near or below parallel spins in rougher runs has no final run on this structure.", "A distortion to a lower symmetry shifts atoms by up to 0.03 Å, which is averaged out in the structure that is given.", "The ground state's Fermi level lies about 0.1 eV above a gap of about 0.6 eV, with 1 electron between them for every 12 atoms. r²SCAN puts the filled 5f levels of plutonium too high and the empty ones too low, which can close a gap, and then makes its magnetic order unreliable."]}, "run_times": {"this_property": ["Our DFT code, r²SCAN+rVV10 single point with Bader charges, with its SCF unconverged (48 atoms, 72 k-points, spin-polarised): 35 min on 16 vCPUs (Intel Xeon).", "Our DFT code, r²SCAN+rVV10 single point with Bader charges (48 atoms, 72 k-points, spin-polarised): 40 min on 32 vCPUs (Intel Xeon).", "Together these used 30 vCPU-hours."]}}